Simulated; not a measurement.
{"material": "In₀.₄₃₇₅Al₀.₅₆₂₅P/Ge on GaAs(110)", "family": "junctions between semiconductors of different families", "design": {"substrate": "GaAs", "face": "110", "first": "In0.4375Al0.5625P", "second": "Ge"}, "junction": "In₀.₄₃₇₅Al₀.₅₆₂₅P/Ge on GaAs(110)", "substrate": "GaAs", "face": "110", "method": "VASP 6.6.1. Each layer is strained to the substrate's lattice and relaxed in r²SCAN+rVV10. Its band edges are HSE06's, plus the shift that spin–orbit coupling gives the valence edge in r²SCAN. A superlattice of the two, relaxed in r²SCAN, lines them up. An alloy's conduction edge is the centre of its lowest unfolded valley. In the first layer, high levels have a lower weight in that centre, which falls to nothing between 1.2 and 1.6 eV above the mean energy of the lower half of the valley's weight. In the first layer, the small cell gives only each valley's mean over its equivalent points, which is split as the same strain splits it in the parent crystals, by their HSE06 runs. A parent with no gap, or with no run under this sign of strain, takes a similar crystal's splitting. An alloy's valence edge comes from the centre of its cell's three top levels, split again by the standard three-band formula, with its parents' calculated splitting under this strain and the cell's own strength of spin–orbit coupling.", "check_against_measurements": {"summary": "Against 14 measured junctions between families, the barrier for holes missed by 0.38 eV on average and by up to 0.75. Ten have germanium or its tin alloy as one side, six of them from one laboratory, and all ten steps came out too large in size. Only two join a III–V to a II–VI, and both came out about 0.2 eV too small. The other two, with silicon and copper chloride, came out 0.6 eV too small, and silicon-rich layers were left out of these rules after that was seen. Ten were measured on (001), where the offset depends on the interface's make-up, and all were calculated on (110). Barriers for electrons missed by 0.34 on average, their changes were no better than predicting none, and the gaps weren't scored.", "properties": {"barrier for holes": {"bar": "missed, with values 0.38 eV off on average against a bar of 0.34, though its error in a change is 0.17 where predicting no change has 0.49", "least_change_taken_as_resolved": "0.65 eV"}}, "failed": {"barrier for electrons": "an error in a change of 0.34 eV, against a bar of 0.17 and 0.33 for predicting no change"}}, "limits": "The atoms are at rest and the interfaces abrupt. Each layer is taken as coherent and uniform, whether or not it could be grown so. This method's gaps are mostly too small, by up to about 0.3 eV in cubic III–V compounds, 0.5 in cubic II–VI ones and 0.9 in ZnO, so it can close a narrow gap that is really open. Real interfaces between families mix and dope each other, which is left out. Against the centre of the top levels in cells of 256 atoms, in r²SCAN without spin–orbit coupling, an alloy's valence edge was mostly within 0.04 eV, but up to 0.12 too low in alloys of very unlike anions, whose highest, partly localised level lay up to 0.18 above it. The small cell also mixes the valleys, so the conduction edge can lie 0.3 eV or more above the cell's lowest level, and is then uncertain by about 0.1. The check against measurements was made without the lower weight of high levels or the parents' splitting of the valleys, so it doesn't test those steps.", "definition": "A barrier is the step in energy that a carrier meets in passing from the first layer into the second, as the mean of the superlattice's two interfaces. For electrons it is the second layer's conduction edge less the first's, and for holes the first layer's valence edge less the second's.", "barriers_eV": {"HSE06": {"electrons": -0.166, "holes": -1.313}, "HSE06 with spin–orbit coupling": {"electrons": -0.166, "holes": -1.385}}, "alignment_as_calculated": "of type I, with both carriers in the second layer, though its smaller barrier is near enough to zero for the method's error to change the type", "first_layer": {"material": "In0.4375Al0.5625P", "cell": "one special quasirandom structure of 32 atoms", "unstrained_a_by_Vegards_law_A": 5.648, "mean_strain_in_plane_percent": 0.05, "strain_along_growth_axis_percent": -0.24, "mean_tensile_stress_in_plane_GPa": 0.4, "mean_bond_lengths_A": {"Al–P": 2.381, "In–P": 2.533}, "band_gap_eV": {"HSE06": 2.285, "HSE06 with spin–orbit coupling": 2.262}, "HSE06_valleys_above_conduction_edge_eV": {"X": [0.0, 0.0, 0.0], "Δ": [0.11, 0.11, 0.12], "Γ": [0.48], "L": [0.58, 0.58, 0.59, 0.59]}, "splitting_of_top_two_valence_bands_from_its_parents_under_this_strain_eV": 0.004, "small_cells_own_highest_level_above_the_valence_edge_eV": 0.04, "structure_before_relaxing": {"cell_A": [[7.992, 0.0, 0.0], [0.0, 11.302, 0.0], [0.0, 0.0, 7.985]], "symbols": ["In", "P", "In", "P", "Al", "P", "Al", "P", "In", "P", "In", "P", "Al", "P", "In", "P", "In", "P", "Al", "P", "Al", "P", "Al", "P", "Al", "P", "In", "P", "Al", "P", "Al", "P"], "positions_A": [[0.0, 0.0, 0.998], [0.0, 1.413, 2.994], [1.998, 2.826, 2.994], [1.998, 4.238, 0.998], [0.0, 0.0, 4.991], [0.0, 1.413, 6.987], [1.998, 2.826, 6.987], [1.998, 4.238, 4.991], [0.0, 5.651, 0.998], [0.0, 7.064, 2.994], [1.998, 8.476, 2.994], [1.998, 9.889, 0.998], [0.0, 5.651, 4.991], [0.0, 7.064, 6.987], [1.998, 8.476, 6.987], [1.998, 9.889, 4.991], [3.996, 0.0, 0.998], [3.996, 1.413, 2.994], [5.994, 2.826, 2.994], [5.994, 4.238, 0.998], [3.996, 0.0, 4.991], [3.996, 1.413, 6.987], [5.994, 2.826, 6.987], [5.994, 4.238, 4.991], [3.996, 5.651, 0.998], [3.996, 7.064, 2.994], [5.994, 8.476, 2.994], [5.994, 9.889, 0.998], [3.996, 5.651, 4.991], [3.996, 7.064, 6.987], [5.994, 8.476, 6.987], [5.994, 9.889, 4.991]]}, "structure_after_relaxing": {"cell_A": [[7.992, 0.0, 0.0], [0.0, 11.302, 0.0], [0.0, 0.0, 7.969]], "symbols": ["In", "P", "In", "P", "Al", "P", "Al", "P", "In", "P", "In", "P", "Al", "P", "In", "P", "In", "P", "Al", "P", "Al", "P", "Al", "P", "Al", "P", "In", "P", "Al", "P", "Al", "P"], "positions_A": [[-0.037, 0.054, 0.962], [-0.11, 1.442, 3.085], [2.013, 2.851, 3.04], [2.096, 4.213, 0.89], [-0.034, 0.062, 5.014], [-0.001, 1.553, 6.873], [2.013, 2.858, 6.926], [1.997, 4.35, 5.095], [-0.034, 5.594, 0.958], [0.002, 6.948, 3.095], [2.021, 8.448, 3.049], [1.998, 9.89, 1.0], [-0.032, 5.603, 5.012], [-0.107, 7.063, 6.857], [2.02, 8.447, 6.917], [2.003, 10.095, 4.984], [4.032, 0.054, 0.958], [4.107, 1.417, 3.094], [5.979, 2.844, 3.035], [5.895, 4.103, 0.995], [4.024, 0.052, 5.012], [3.996, 1.529, 6.857], [5.978, 2.851, 6.926], [5.993, 4.238, 4.982], [4.03, 5.586, 0.961], [3.998, 6.857, 2.993], [5.973, 8.447, 3.047], [5.993, 9.775, 0.894], [4.027, 5.601, 5.008], [4.109, 6.972, 6.959], [5.977, 8.45, 6.925], [5.982, 9.98, 5.097]]}}, "second_layer": {"material": "Ge", "cell": "four atoms", "unstrained_a_by_Vegards_law_A": 5.65, "mean_strain_in_plane_percent": 0.02, "strain_along_growth_axis_percent": 0.04, "mean_tensile_stress_in_plane_GPa": -0.0, "mean_bond_lengths_A": {"Ge–Ge": 2.447}, "band_gap_eV": {"HSE06": 0.806, "HSE06 with spin–orbit coupling": 0.711}, "HSE06_valleys_above_conduction_edge_eV": {"L": [0.0, 0.0, -0.0, -0.0], "Γ": [0.08], "Δ": [0.24, 0.24, 0.24], "X": [0.44, 0.44, 0.44]}, "r2SCAN_splitting_of_top_two_valence_bands_eV": 0.002, "structure_before_relaxing": {"cell_A": [[3.996, 0.0, 0.0], [0.0, 5.651, 0.0], [0.0, 0.0, 3.995]], "symbols": ["Ge", "Ge", "Ge", "Ge"], "positions_A": [[0.0, 0.0, 0.999], [0.0, 1.413, 2.996], [1.998, 2.826, 2.996], [1.998, 4.238, 0.999]]}, "structure_after_relaxing": {"cell_A": [[3.996, 0.0, 0.0], [0.0, 5.651, 0.0], [0.0, 0.0, 3.997]], "symbols": ["Ge", "Ge", "Ge", "Ge"], "positions_A": [[0.0, 0.0, 0.999], [-0.0, 1.413, 2.998], [1.998, 2.826, 2.998], [1.998, 4.238, 0.999]]}}, "superlattice_before_relaxing": {"cell_A": [[7.992, 0.0, 0.0], [0.0, 11.302, 0.0], [0.0, 0.0, 31.925]], "symbols": ["In", "P", "In", "P", "Al", "P", "Al", "P", "In", "P", "In", "P", "Al", "P", "In", "P", "In", "P", "Al", "P", "Al", "P", "Al", "P", "Al", "P", "In", "P", "Al", "P", "Al", "P", "In", "P", "In", "P", "Al", "P", "Al", "P", "In", "P", "In", "P", "Al", "P", "In", "P", "In", "P", "Al", "P", "Al", "P", "Al", "P", "Al", "P", "In", "P", "Al", "P", "Al", "P", "Ge", "Ge", "Ge", "Ge", "Ge", "Ge", "Ge", "Ge", "Ge", "Ge", "Ge", "Ge", "Ge", "Ge", "Ge", "Ge", "Ge", "Ge", "Ge", "Ge", "Ge", "Ge", "Ge", "Ge", "Ge", "Ge", "Ge", "Ge", "Ge", "Ge", "Ge", "Ge", "Ge", "Ge", "Ge", "Ge", "Ge", "Ge", "Ge", "Ge", "Ge", "Ge", "Ge", "Ge", "Ge", "Ge", "Ge", "Ge", "Ge", "Ge", "Ge", "Ge", "Ge", "Ge", "Ge", "Ge", "Ge", "Ge", "Ge", "Ge", "Ge", "Ge", "Ge", "Ge"], "positions_A": [[7.955, 0.054, 0.962], [7.882, 1.442, 3.085], [2.013, 2.851, 3.04], [2.096, 4.213, 0.89], [7.958, 0.062, 5.014], [7.99, 1.553, 6.873], [2.013, 2.858, 6.926], [1.997, 4.35, 5.095], [7.958, 5.594, 0.958], [0.002, 6.948, 3.095], [2.021, 8.448, 3.049], [1.998, 9.89, 1.0], [7.96, 5.603, 5.012], [7.884, 7.063, 6.857], [2.02, 8.447, 6.917], [2.003, 10.095, 4.984], [4.032, 0.054, 0.958], [4.107, 1.417, 3.094], [5.979, 2.844, 3.035], [5.895, 4.103, 0.995], [4.024, 0.052, 5.012], [3.996, 1.529, 6.857], [5.978, 2.851, 6.926], [5.993, 4.238, 4.982], [4.03, 5.586, 0.961], [3.998, 6.857, 2.993], [5.973, 8.447, 3.047], [5.993, 9.775, 0.894], [4.027, 5.601, 5.008], [4.109, 6.972, 6.959], [5.977, 8.45, 6.925], [5.982, 9.98, 5.097], [7.955, 0.054, 8.93], [7.882, 1.442, 11.054], [2.013, 2.851, 11.008], [2.096, 4.213, 8.859], [7.958, 0.062, 12.983], [7.99, 1.553, 14.841], [2.013, 2.858, 14.895], [1.997, 4.35, 13.064], [7.958, 5.594, 8.927], [0.002, 6.948, 11.063], [2.021, 8.448, 11.018], [1.998, 9.89, 8.968], [7.96, 5.603, 12.98], [7.884, 7.063, 14.825], [2.02, 8.447, 14.886], [2.003, 10.095, 12.953], [4.032, 0.054, 8.927], [4.107, 1.417, 11.062], [5.979, 2.844, 11.003], [5.895, 4.103, 8.964], [4.024, 0.052, 12.98], [3.996, 1.529, 14.826], [5.978, 2.851, 14.895], [5.993, 4.238, 12.95], [4.03, 5.586, 8.93], [3.998, 6.857, 10.962], [5.973, 8.447, 11.016], [5.993, 9.775, 8.862], [4.027, 5.601, 12.977], [4.109, 6.972, 14.927], [5.977, 8.45, 14.893], [5.982, 9.98, 13.066], [0.0, 0.0, 16.936], [0.0, 1.413, 18.935], [1.998, 2.826, 18.935], [1.998, 4.238, 16.936], [0.0, 0.0, 20.933], [0.0, 1.413, 22.932], [1.998, 2.826, 22.932], [1.998, 4.238, 20.933], [0.0, 0.0, 24.93], [0.0, 1.413, 26.929], [1.998, 2.826, 26.929], [1.998, 4.238, 24.93], [0.0, 0.0, 28.927], [0.0, 1.413, 30.925], [1.998, 2.826, 30.925], [1.998, 4.238, 28.927], [0.0, 5.651, 16.936], [0.0, 7.064, 18.935], [1.998, 8.477, 18.935], [1.998, 9.889, 16.936], [0.0, 5.651, 20.933], [0.0, 7.064, 22.932], [1.998, 8.477, 22.932], [1.998, 9.889, 20.933], [0.0, 5.651, 24.93], [0.0, 7.064, 26.929], [1.998, 8.477, 26.929], [1.998, 9.889, 24.93], [0.0, 5.651, 28.927], [0.0, 7.064, 30.925], [1.998, 8.477, 30.925], [1.998, 9.889, 28.927], [3.996, 0.0, 16.936], [3.996, 1.413, 18.935], [5.994, 2.826, 18.935], [5.994, 4.238, 16.936], [3.996, 0.0, 20.933], [3.996, 1.413, 22.932], [5.994, 2.826, 22.932], [5.994, 4.238, 20.933], [3.996, 0.0, 24.93], [3.996, 1.413, 26.929], [5.994, 2.826, 26.929], [5.994, 4.238, 24.93], [3.996, 0.0, 28.927], [3.996, 1.413, 30.925], [5.994, 2.826, 30.925], [5.994, 4.238, 28.927], [3.996, 5.651, 16.936], [3.996, 7.064, 18.935], [5.994, 8.477, 18.935], [5.994, 9.889, 16.936], [3.996, 5.651, 20.933], [3.996, 7.064, 22.932], [5.994, 8.477, 22.932], [5.994, 9.889, 20.933], [3.996, 5.651, 24.93], [3.996, 7.064, 26.929], [5.994, 8.477, 26.929], [5.994, 9.889, 24.93], [3.996, 5.651, 28.927], [3.996, 7.064, 30.925], [5.994, 8.477, 30.925], [5.994, 9.889, 28.927]]}, "superlattice_after_relaxing": {"cell_A": [[7.992, 0.0, 0.0], [0.0, 11.302, 0.0], [0.0, 0.0, 31.925]], "symbols": ["In", "P", "In", "P", "Al", "P", "Al", "P", "In", "P", "In", "P", "Al", "P", "In", "P", "In", "P", "Al", "P", "Al", "P", "Al", "P", "Al", "P", "In", "P", "Al", "P", "Al", "P", "In", "P", "In", "P", "Al", "P", "Al", "P", "In", "P", "In", "P", "Al", "P", "In", "P", "In", "P", "Al", "P", "Al", "P", "Al", "P", "Al", "P", "In", "P", "Al", "P", "Al", "P", "Ge", "Ge", "Ge", "Ge", "Ge", "Ge", "Ge", "Ge", "Ge", "Ge", "Ge", "Ge", "Ge", "Ge", "Ge", "Ge", "Ge", "Ge", "Ge", "Ge", "Ge", "Ge", "Ge", "Ge", "Ge", "Ge", "Ge", "Ge", "Ge", "Ge", "Ge", "Ge", "Ge", "Ge", "Ge", "Ge", "Ge", "Ge", "Ge", "Ge", "Ge", "Ge", "Ge", "Ge", "Ge", "Ge", "Ge", "Ge", "Ge", "Ge", "Ge", "Ge", "Ge", "Ge", "Ge", "Ge", "Ge", "Ge", "Ge", "Ge", "Ge", "Ge", "Ge", "Ge"], "positions_A": [[7.976, -0.041, 0.99], [7.884, 1.302, 3.143], [2.009, 2.707, 3.067], [2.083, 4.143, 0.949], [7.958, -0.071, 5.062], [7.991, 1.415, 6.921], [2.011, 2.72, 6.955], [1.996, 4.21, 5.126], [7.965, 5.569, 0.985], [0.002, 6.819, 3.178], [2.016, 8.31, 3.041], [1.998, 9.734, 0.953], [7.959, 5.462, 5.075], [7.883, 6.929, 6.913], [2.018, 8.317, 6.917], [2.003, 9.966, 4.979], [4.013, -0.041, 0.982], [4.103, 1.281, 3.146], [5.98, 2.699, 3.066], [5.907, 4.056, 1.069], [4.023, -0.078, 5.06], [3.994, 1.392, 6.909], [5.978, 2.711, 6.952], [5.992, 4.098, 5.011], [4.017, 5.512, 1.049], [3.995, 6.734, 3.086], [5.976, 8.309, 3.081], [5.995, 9.702, 0.958], [4.026, 5.46, 5.073], [4.108, 6.845, 7.002], [5.977, 8.319, 6.951], [5.98, 9.851, 5.127], [7.957, -0.081, 8.978], [7.882, 1.324, 11.094], [2.015, 2.723, 11.019], [2.094, 4.085, 8.878], [7.963, -0.079, 13.004], [7.99, 1.375, 14.909], [1.996, 2.731, 14.931], [1.998, 4.201, 13.084], [7.958, 5.466, 8.985], [0.002, 6.814, 11.132], [2.023, 8.31, 11.027], [1.997, 9.752, 8.977], [7.962, 5.459, 13.046], [7.896, 6.942, 14.902], [1.996, 8.415, 14.945], [2.001, 9.973, 12.938], [4.029, -0.08, 8.982], [4.108, 1.292, 11.119], [5.977, 2.717, 11.005], [5.894, 3.974, 8.977], [4.022, -0.083, 13.034], [3.997, 1.382, 14.923], [5.994, 2.732, 14.89], [5.993, 4.098, 12.943], [4.028, 5.453, 8.958], [3.996, 6.719, 10.984], [5.971, 8.309, 11.025], [5.992, 9.645, 8.885], [4.023, 5.462, 12.992], [4.088, 6.943, 14.864], [5.992, 8.379, 14.914], [5.989, 9.854, 13.054], [-0.026, 0.096, 16.915], [-0.007, 1.562, 18.888], [1.999, 2.976, 18.908], [1.995, 4.288, 16.85], [0.002, 0.131, 20.882], [0.0, 1.552, 22.881], [1.999, 2.966, 22.908], [1.998, 4.375, 20.909], [-0.0, 0.14, 24.88], [0.002, 1.537, 26.886], [1.997, 2.957, 26.91], [1.998, 4.375, 24.911], [0.004, 0.14, 28.894], [0.003, 1.555, 30.881], [2.018, 2.934, 30.857], [2.004, 4.398, 28.894], [-0.019, 5.698, 16.913], [-0.005, 7.202, 18.866], [1.998, 8.618, 18.941], [1.998, 10.026, 16.962], [0.003, 5.793, 20.876], [0.001, 7.2, 22.881], [1.999, 8.611, 22.934], [1.999, 10.015, 20.94], [-0.001, 5.788, 24.878], [0.0, 7.205, 26.867], [1.997, 8.619, 26.921], [1.999, 10.032, 24.922], [0.002, 5.798, 28.857], [-0.004, 7.161, 30.864], [2.029, 8.514, 30.881], [2.007, 10.021, 28.933], [4.02, 0.097, 16.922], [4.002, 1.562, 18.892], [5.992, 2.977, 18.925], [5.994, 4.256, 16.852], [3.994, 0.131, 20.882], [3.997, 1.552, 22.877], [5.994, 2.968, 22.915], [5.994, 4.385, 20.918], [3.998, 0.141, 24.874], [3.997, 1.55, 26.867], [5.998, 2.957, 26.935], [5.996, 4.371, 24.926], [3.996, 0.141, 28.854], [3.997, 1.521, 30.848], [5.978, 2.932, 30.901], [5.991, 4.4, 28.927], [4.012, 5.698, 16.889], [4.0, 7.2, 18.856], [5.993, 8.626, 18.907], [5.992, 9.932, 16.848], [3.993, 5.793, 20.874], [3.996, 7.197, 22.889], [5.994, 8.612, 22.911], [5.993, 10.021, 20.913], [3.998, 5.788, 24.898], [3.998, 7.21, 26.895], [5.998, 8.621, 26.915], [5.994, 10.028, 24.908], [3.996, 5.808, 28.899], [4.006, 7.058, 30.998], [5.968, 8.518, 30.867], [5.988, 10.031, 28.926]]}, "run_times": ["r²SCAN+rVV10 relaxation of a strained layer in VASP, 2 runs (4 to 32 atoms): 121 to 1,085 s each on 16 vCPUs (AMD EPYC).", "r²SCAN and HSE06 levels of a strained layer in VASP, 2 runs (4 to 32 atoms): 413 to 794 s each on 16 vCPUs (AMD EPYC, Intel Xeon).", "r²SCAN levels of a strained layer, without and with spin–orbit coupling, in VASP, 2 runs (4 to 32 atoms): 45 to 523 s each on 16 vCPUs (AMD EPYC).", "r²SCAN relaxation of the superlattice in VASP (128 atoms): 2,454 s on 60 vCPUs (AMD EPYC)."]}